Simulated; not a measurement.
{"formula": "Co2OF3", "space_group": "C2/m", "property": "relaxed structure and formation energy", "method": {"name": "r²SCAN+U (U = 2.3 eV on Co)", "program": "dft", "known_error": "On oxides and halides with a U in our tests, it missed measured formation enthalpies by 0.03 eV per atom and volumes by 1% on average. Its competing phases and elements may have used any of our builds. Put on one zero, their energies agreed within 0.13 meV per atom in nine of ten, but about one magnetic run in fifty ended in another state."}, "notes": ["A learned potential took the relaxation's first steps, and DFT finished it. No distortion of lower symmetry was looked for, except any that an order of spins or orbitals brings, so the crystal may be unstable against one.", "The hull is built from a list of measured and predicted phases of these elements, in the same method. Most of those were relaxed by a learned potential and then loosely by DFT, which in a few left the potential's cell as it was.", "The energies of the metals with a U, and of O₂, F₂ and Cl₂, each have a shift that is fitted to measured formation enthalpies.", "In our tests on fluorides of Cr and Co, the method favoured the metal's higher valence by about 0.2 eV per metal atom, which bears on the energy above the hull.", "A label such as Co1 counts that element's sites, in the structure's order.", "The formation energy is relative to Co's fitted energy, O₂'s fitted energy and F₂'s fitted energy.", "In our tests on five chlorides and bromides, the gap in r²SCAN with a U was up to 1.5 eV too narrow. We have tested no fluoride, whose gap may be several eV too narrow.", "r²SCAN+U can choose the wrong magnetic order, or give one to a crystal that really has none."], "caution": "Some of these results are doubtful; see the notes after them.", "structure": {"cell": {"a": 8.983, "b": 6.531, "c": 8.995, "beta": 93.31}, "sites": [["Co", "2a", 0, 0, 0], ["Co", "2d", 0, 0.5, 0.5], ["Co", "4i", 0.1471, 0, 0.6142], ["Co", "4i", 0.2405, 0, 0.2625], ["Co", "4i", 0.3934, 0, 0.8952], ["O", "4g", 0, 0.2806, 0], ["O", "4i", 0.278, 0, 0.4795], ["F", "4h", 0, 0.1912, 0.5], ["F", "4i", 0.0101, 0, 0.2334], ["F", "4i", 0.2252, 0, 0.0351], ["F", "4i", 0.4699, 0, 0.2713], ["F", "8j", 0.2424, 0.3087, 0.2416]], "relaxed_in": "r²SCAN+U (U = 2.3 eV on Co)", "before_relaxation": {"source": "a calculated one from the Materials Project", "space_group": "C2/m", "cell": {"a": 9.133, "b": 6.636, "c": 9.067, "beta": 94.28}, "sites": [["Co", "2a", 0, 0, 0], ["Co", "2d", 0, 0.5, 0.5], ["Co", "4i", 0.1416, 0, 0.6175], ["Co", "4i", 0.2443, 0, 0.2679], ["Co", "4i", 0.393, 0, 0.8975], ["O", "4g", 0, 0.2813, 0], ["O", "4i", 0.2758, 0, 0.4687], ["F", "4h", 0, 0.1958, 0.5], ["F", "4i", 0.021, 0, 0.2306], ["F", "4i", 0.2265, 0, 0.04], ["F", "4i", 0.4692, 0, 0.268], ["F", "8j", 0.2423, 0.3101, 0.24]]}}, "values": {"formation_energy_eV_per_atom": -1.958, "energy_above_hull_meV_per_atom": 69, "band_gap_eV": 0.86, "gap_is_direct": false, "least_direct_gap_eV": 1.27, "density_g_per_cm3": 4.81, "volume_Å3_per_atom": 10.98, "magnetic_order": "ferrimagnetic", "kind_of_order_is_decided_in_this_method": false, "net_moment_μB_per_formula_unit": 0.5, "dimensions_of_bonding": 3, "is_polar": false, "nearest_neighbours_Å": {"Co–O": 1.74, "Co–F": 1.99}, "neighbours": {"Co1 and Co2": "2 O at 1.83 to 1.99 Å and 4 F at 2.02 to 2.10 Å [CoO₂F₄ octahedron, uneven bonds, angles 80 to 100°]", "Co3": "1 O at 1.74 Å and 5 F (3 at 2.02 and 2 at 2.05 Å) [CoOF₅ octahedron, uneven bonds, angles 75 to 103°]", "Co4": "1 O at 1.96 Å and 5 F at 2.02 to 2.07 Å [CoOF₅ octahedron, angles 81 to 104°]", "Co5": "2 O at 1.94 Å, 4 F (1 at 1.99, 1 at 2.02 and 2 at 2.10 Å) and 1 Co at 2.61 Å [CoO₂F₄ octahedron, angles 73 to 96°]", "O1": "3 Co (1 at 1.83 and 2 at 1.94 Å)", "O2": "3 Co (1 at 1.74, 1 at 1.96 and 1 at 1.99 Å)", "F1, F2 and F5": "3 Co at 2.02 to 2.10 Å", "F3 and F4": "3 Co at 1.99 to 2.06 Å"}, "lowest_mixture_of_other_formulas": [{"formula": "CoF2", "space_group": "P4_2/mnm", "share_of_atoms": 0.75, "formation_energy_eV_per_atom": -2.363, "structure_is_from": "the Materials Project"}, {"formula": "Co3O4", "space_group": "Fd-3m", "share_of_atoms": 0.194, "formation_energy_eV_per_atom": -1.309, "structure_is_from": "the Materials Project"}, {"formula": "O2", "share_of_atoms": 0.056}], "energy_above_that_mixture_meV_per_atom": 69}, "notes_on_the_results": {"notes": ["Through their 2 O and 4 F, Co1, Co2 and Co5 each share edges with 2 Co, and corners with 8 Co (Co–O/F–Co 128 to 138°). Through their 1 O and 5 F, Co3 and Co4 each share edges with 2 Co, and corners with 8 Co (Co–O/F–Co 124 to 133°).", "Another structure of this formula, one from the Materials Project in space group Imma, lies 8 meV per atom below the crystal. That structure has a formation energy of −1.966 eV per atom and 11.1 Å³ per atom, and is listed with 12 atoms in its primitive cell. On its own mesh of k-points, that structure's gap is 1.3 eV in r²SCAN+U (a full calculation may find another magnetic order, and a gap that differs by about 1 eV).", "Occupations of the d shells' natural orbitals, out of 1 for each spin, with U = 2.3 eV on Co: Co1, majority 1.00 × 2, 0.99 × 2, 0.98 and minority 1.00, 0.34, 0.27, 0.19, 0.11; Co2, majority 1.00, 0.99 × 3, 0.94 and minority 1.00 × 2, 0.14, 0.08, 0.04; Co3, majority 1.00 × 4, 0.99 and minority 1.00, 0.31, 0.29, 0.24, 0.11; Co4, majority 1.00, 0.99 × 3, 0.97 and minority 1.00 × 2, 0.12, 0.08, 0.04. Other sites are left out.", "The electrons with a U may settle in several states, and this is the lowest that a search found in this cell.", "The band gap runs from the top of the valence bands at the zone-boundary point k = (1, 0, −0.5) in the majority spin to the bottom of the conduction bands at the zone-boundary point k = (1, 0, 0) in the other. The least direct gap within one spin lies at a point near k = (0.62, 0, 0.07). Here k is in the reciprocal axes of the conventional cell."]}, "run_times": {"relaxation_and_ground_state": ["The learned potential PET-OMat, first guess at the structure, which DFT may not use (24 atoms): 10 s on 4 vCPUs (Intel Xeon).", "r²SCAN+U single point, 5 runs (24 atoms, spin-polarised): from 30 s (24 k-points, light settings) to 87 s (32 k-points) on 4 vCPUs (Intel Xeon), summing to 4.5 min.", "r²SCAN+U single point, 62 runs: from 9 s (24 atoms, 96 k-points, light settings) to 4.5 min (48 atoms, 48 k-points, spin-polarised, light settings) on 16 vCPUs, summing to 58 min.", "r²SCAN+U single point (48 atoms, 48 k-points, spin-polarised, light settings): 89 s on 32 vCPUs (Intel Xeon).", "r²SCAN+U search for the lowest filling of the orbitals, 2 runs (24 atoms, 16 k-points, spin-polarised, light settings): 67 s to 24 min each on 4 vCPUs (Intel Xeon).", "r²SCAN+U relaxation, 6 runs (spin-polarised): from 26 s (24 atoms, 96 k-points, 6 steps) to 2.6 min (24 atoms, 96 k-points, 8 steps) on 16 vCPUs (Intel Xeon), summing to 8.4 min.", "r²SCAN+U single point (48 atoms, 48 k-points, spin-polarised, light settings): 4.8 min on 16 vCPUs (Intel Xeon).", "r²SCAN+U single point with band energies, 2 runs (24 atoms, 144 k-points, spin-polarised): 53 s (bands at 32 k-points) and 65 s (bands at 136 k-points) on 16 vCPUs (Intel Xeon).", "Together these used 22 vCPU-hours."]}}